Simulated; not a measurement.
{"formula": "Ba2ZrVO6", "space_group": "I4/mmm", "property": "dielectric response", "method": {"name": "r²SCAN+U (U = 1 eV on V) finite displacements for the vibrations and the Born charges, by forces and Berry phases, and HSE06 perturbation theory for the electronic permittivity, at 0 K, in its magnetic order and averaged over that order's domains", "program": "dft", "known_error": "In our tests of this method on magnetic insulators in which HSE06 gave a value, most of them with a U, the electronic permittivity was typically 5% from the measured one (12 crystals, whose mean errors reached 10%), and the static one typically 7% (15, many measured at room temperature, whose mean errors reached 21%)."}, "notes": ["Perturbation theory here doesn't take r²SCAN with spin, so the electronic permittivity is HSE06's, on the same structure.", "The indices and the reflectance, at normal incidence, hold well below the gap and above the vibrations, and the polarisability is by Clausius and Mossotti's relation. A single permittivity is a mean over directions, and the single index and the reflectance follow from the mean electronic permittivity. The principal indices are listed lowest first, and the birefringence is their spread.", "Tensors have x along a and y in the plane of a and b, and a Born tensor is that of the atom at its site's listed position, with a row for each direction of the field. An element's sites are numbered in the structure's order.", "The listed frequencies are harmonic, at Γ and transverse, with each degenerate set given once. Stability away from Γ wasn't calculated.", "The remaining notes are on the crystal's structure and ground state.", "r²SCAN+U can choose the wrong magnetic order, or give one to a crystal that really has none.", "A U can give moments to a compound with one d electron that really has none, as it does the metal SrVO₃, and VO₂, whose ions really pair."], "caution": "Some of these results are doubtful; see the notes after them.", "structure": {"cell": {"a": 5.806, "c": 8.027}, "sites": [["Ba", "4d", 0, 0.5, 0.25], ["Zr", "2a", 0, 0, 0], ["V", "2b", 0, 0, 0.5], ["O", "4e", 0, 0, 0.2663], ["O", "8h", 0.2547, 0.2547, 0]], "relaxed_in": "r²SCAN+U (U = 1 eV on V)", "starting_structure": "a calculated one from the Alexandria database"}, "values": {"static_permittivity": 78.6, "electronic_permittivity": 4.96, "ionic_permittivity": 73.7, "refractive_index": 2.23, "principal_refractive_indices": [2.207, 2.207, 2.27], "birefringence": 0.063, "reflectance_below_the_gap": 0.145, "electronic_polarisability_Å3_per_formula_unit": 18.4, "static_permittivity_tensor": [[49.9, 0, 0], [0, 49.9, 0], [0, 0, 136]], "electronic_permittivity_tensor": [[4.87, 0, 0], [0, 4.87, 0], [0, 0, 5.15]], "born_charges_e": [{"site": "Ba", "mean": 2.74, "tensor": [[2.71, 0, 0], [0, 2.71, 0], [0, 0, 2.82]]}, {"site": "Zr", "mean": 6.72, "tensor": [[6.64, 0, 0], [0, 6.64, 0], [0, 0, 6.88]]}, {"site": "V", "mean": 6.07, "tensor": [[5.52, 0, 0], [0, 5.52, 0], [0, 0, 7.17]]}, {"site": "O1", "mean": -3.18, "tensor": [[-1.96, 0, 0], [0, -1.96, 0], [0, 0, -5.62]]}, {"site": "O2", "mean": -2.98, "tensor": [[-3.41, -1.51, 0], [-1.51, -3.41, 0], [0, 0, -2.11]]}], "infrared_active_frequencies_cm-1": [121, 146, 152, 190, 292, 330, 386, 483, 485], "permittivity_that_each_adds": [42.7, 0.01, 5.7, 21.5, 1.53, 0.72, 0.39, 0.57, 0.56], "other_optical_frequencies_cm-1": [123, 124, 145, 156, 262, 391, 392, 460, 498, 775], "highest_polar_longitudinal_frequency_cm-1": 744}, "ground_state": {"method": "r²SCAN+U", "program": "dft", "energy_above_hull_meV_per_atom": 38, "magnetic_order": "antiferromagnetic"}, "notes_on_the_results": {"notes": ["Of the 73.7 that the ions add to the mean permittivity, 42.7 comes from the vibration at 121 cm⁻¹ (kinetic energy 70% O and 26% Zr) and 21.5 from that at 190 cm⁻¹ (58% O, 22% Zr and 20% V). The polar vibrations' mean frequency, weighted by what each adds and taken over inverse squares, is 139 cm⁻¹.", "The lowest optical vibration's kinetic energy is 70% O and 26% Zr, and the highest one's 100% O.", "Where the gap without exact exchange is narrow or closed, as it is here, HSE06's electronic permittivity can be far off.", "The structure's symmetry forbids piezoelectricity.", "For comparison, the crystal was relaxed again and calculated wholly in PBEsol, with a U of 2.4 eV on V. Its volume there is 1.9% smaller. Its gap on the k-mesh is then 0.68 eV. That gives a mean electronic permittivity of 6.00 and a static one of 66.3, with the lowest vibration at 118 cm⁻¹. That relaxation, and any run in PBEsol with phonons or Berry phases, count in this record's times, but not in its values.", "The remaining notes are on the crystal's structure and ground state.", "The lowest calculated mixture of competing phases rests on the fitted energy of V, with which that metal's compounds are usually off by 0.1 eV for each of its atoms, and seldom by over 0.3. Alloys and other metal-rich compounds of V are left out in r²SCAN+U, and one of them might lower the mixture."]}, "run_times": {"this_property": ["r²SCAN+U finite-difference Γ-point phonons with their ground state, 2 runs (20 atoms, spin-polarised): 14 min (108 k-points) and 36 min (360 k-points) on 16 vCPUs (Intel Xeon).", "r²SCAN+U single point with Berry-phase polarisation, 16 runs (20 atoms, 245 k-points, spin-polarised): 32 s to 3.1 min each on 16 vCPUs, summing to 19 min.", "HSE06 single point (20 atoms, 32 k-points, spin-polarised): 3.8 min on 16 vCPUs (Intel Xeon).", "HSE06 DFPT permittivity and Born charges with their ground state (20 atoms, 32 k-points, further k-points of its own for the field's response, spin-polarised): 7.5 min on 32 vCPUs (Intel Xeon).", "PBEsol+U single point, 4 runs (20 atoms, 32 k-points, spin-polarised): from 8 s to 13 s on 4 vCPUs (AMD EPYC), summing to 42 s.", "PBEsol+U single point (20 atoms, 256 k-points, spin-polarised): 26 s on 16 vCPUs (Intel Xeon).", "PBEsol+U search for the lowest filling of the orbitals, 2 runs (20 atoms, 8 k-points, spin-polarised, light settings): 4 to 26 s each on 4 vCPUs (AMD EPYC).", "PBEsol+U relaxation, 2 runs (20 atoms, spin-polarised): 14 s (150 k-points, 2 steps) and 19 s (72 k-points, 8 steps) on 16 vCPUs (Intel Xeon).", "PBEsol+U single point with band energies, 3 runs (20 atoms, 150 k-points, spin-polarised): from 9 s (bands at 7 k-points) to 29 s (bands at 110 k-points) on 16 vCPUs, summing to 55 s.", "PBEsol+U DFPT Γ-point phonons, permittivity and Born charges with their ground state (20 atoms, 150 k-points, further k-points of its own for the field's response, spin-polarised): 8.8 min on 16 vCPUs (Intel Xeon).", "Together these used 26 vCPU-hours."]}}